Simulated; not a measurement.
{"formula": "Ba2SiSe2S2", "space_group": "P2_1/m", "property": "infrared spectrum", "method": {"name": "r²SCAN+rVV10, from the harmonic vibrations at Γ and the Born charges, with the response to a field in r²SCAN", "program": "dft", "known_error": "In our tests of r²SCAN on 200 measured infrared and Raman lines of 41 crystals, half of the frequencies were within 1.6% and nine in ten within 7%, soft ones worst, but no intensity was compared with a measurement."}, "notes": ["By symmetry, the optical modes are 13Ag + 8Bg, seen in Raman spectra alone; and 7Au + 11Bu, seen in infrared spectra alone.", "Only a few kinds of bond are examined in naming a mode's motion, so it may also stretch others.", "The lines are at their harmonic, transverse frequencies. Stability away from Γ wasn't calculated. Intensities are areas, averaged over directions and for a mole of the formula as it's written. A relative one has the largest as 100, and is null where symmetry forbids the line. Brackets give the direction of the field that is absorbed. Only the main shares of the kinetic energy are given.", "The remaining notes are on the crystal's structure and ground state.", "The gap in r²SCAN+rVV10 is typically 20 to 30% too narrow, by our tests."], "caution": "Some of these results are doubtful; see the notes after them.", "values": {"infrared_active_lines": 18, "strongest_line_cm-1": 427, "its_intensity_km_per_mol": 424, "total_intensity_km_per_mol": 1926, "highest_polar_longitudinal_frequency_cm-1": 547, "lines": [{"frequency_cm-1": 53, "symmetry": "Ag", "relative_intensity": null, "raman_active": true, "kinetic_energy": "Ba 68%, Se 23%"}, {"frequency_cm-1": 60, "symmetry": "Au (∥ b)", "relative_intensity": 1, "raman_active": false, "kinetic_energy": "Ba 76%, Se 23%"}, {"frequency_cm-1": 66, "symmetry": "Bg", "relative_intensity": null, "raman_active": true, "kinetic_energy": "Ba 68%, Se 27%"}, {"frequency_cm-1": 67, "symmetry": "Bu (⊥ b)", "relative_intensity": 5, "raman_active": false, "kinetic_energy": "Ba 88%"}, {"frequency_cm-1": 71, "symmetry": "Au (∥ b)", "relative_intensity": 21, "raman_active": false, "kinetic_energy": "Se 50%, Ba 40%"}, {"frequency_cm-1": 72, "symmetry": "Ag", "relative_intensity": null, "raman_active": true, "kinetic_energy": "Ba 65%, Se 23%"}, {"frequency_cm-1": 73, "symmetry": "Bg", "relative_intensity": null, "raman_active": true, "kinetic_energy": "Ba 60%, Se 29%"}, {"frequency_cm-1": 74, "symmetry": "Ag", "relative_intensity": null, "raman_active": true, "kinetic_energy": "Ba 67%, Se 29%"}, {"frequency_cm-1": 84, "symmetry": "Au (∥ b)", "relative_intensity": 0, "raman_active": false, "kinetic_energy": "Se 78%, Ba 17%", "motion": "turns SiSe₂S₂ groups"}, {"frequency_cm-1": 85, "symmetry": "Bg", "relative_intensity": null, "raman_active": true, "kinetic_energy": "Se 78%, Ba 17%", "motion": "turns SiSe₂S₂ groups"}, {"frequency_cm-1": 87, "symmetry": "Ag", "relative_intensity": null, "raman_active": true, "kinetic_energy": "Ba 85%"}, {"frequency_cm-1": 90, "symmetry": "Bu (⊥ b)", "relative_intensity": 5, "raman_active": false, "kinetic_energy": "Se 72%, Ba 26%", "motion": "turns SiSe₂S₂ groups"}, {"frequency_cm-1": 93, "symmetry": "Bg", "relative_intensity": null, "raman_active": true, "kinetic_energy": "Ba 49%, Se 46%"}, {"frequency_cm-1": 106, "symmetry": "Ag", "relative_intensity": null, "raman_active": true, "kinetic_energy": "Se 56%, Ba 42%"}, {"frequency_cm-1": 107, "symmetry": "Bu (⊥ b)", "relative_intensity": 34, "raman_active": false, "kinetic_energy": "Ba 65%, Se 31%"}, {"frequency_cm-1": 108, "symmetry": "Ag", "relative_intensity": null, "raman_active": true, "kinetic_energy": "Se 61%, Ba 17%", "motion": "shifts SiSe₂S₂ groups"}, {"frequency_cm-1": 118, "symmetry": "Bu (⊥ b)", "relative_intensity": 30, "raman_active": false, "kinetic_energy": "Se 43%, Ba 43%"}, {"frequency_cm-1": 121, "symmetry": "Ag", "relative_intensity": null, "raman_active": true, "kinetic_energy": "Se 45%, Ba 34%"}, {"frequency_cm-1": 124, "symmetry": "Bu (⊥ b)", "relative_intensity": 13, "raman_active": false, "kinetic_energy": "Ba 62%, Se 28%"}, {"frequency_cm-1": 138, "symmetry": "Ag", "relative_intensity": null, "raman_active": true, "kinetic_energy": "Se 64%, Ba 17%", "motion": "bends SiSe₂S₂ groups"}, {"frequency_cm-1": 139, "symmetry": "Bg", "relative_intensity": null, "raman_active": true, "kinetic_energy": "S 77%", "motion": "turns SiSe₂S₂ groups"}, {"frequency_cm-1": 143, "symmetry": "Bu (⊥ b)", "relative_intensity": 4, "raman_active": false, "kinetic_energy": "Se 68%, S 18%", "motion": "bends SiSe₂S₂ groups"}, {"frequency_cm-1": 145, "symmetry": "Au (∥ b)", "relative_intensity": 24, "raman_active": false, "kinetic_energy": "S 70%", "motion": "turns SiSe₂S₂ groups"}, {"frequency_cm-1": 183, "symmetry": "Au (∥ b)", "relative_intensity": 1, "raman_active": false, "kinetic_energy": "S 91%", "motion": "bends SiSe₂S₂ groups"}, {"frequency_cm-1": 194, "symmetry": "Bg", "relative_intensity": null, "raman_active": true, "kinetic_energy": "S 83%", "motion": "bends SiSe₂S₂ groups"}, {"frequency_cm-1": 198, "symmetry": "Au (∥ b)", "relative_intensity": 9, "raman_active": false, "kinetic_energy": "S 76%", "motion": "bends SiSe₂S₂ groups"}, {"frequency_cm-1": 198, "symmetry": "Bg", "relative_intensity": null, "raman_active": true, "kinetic_energy": "S 84%", "motion": "bends SiSe₂S₂ groups"}, {"frequency_cm-1": 219, "symmetry": "Bu (⊥ b)", "relative_intensity": 22, "raman_active": false, "kinetic_energy": "S 72%, Se 24%", "motion": "bends SiSe₂S₂ groups"}, {"frequency_cm-1": 228, "symmetry": "Ag", "relative_intensity": null, "raman_active": true, "kinetic_energy": "S 66%, Se 31%", "motion": "bends SiSe₂S₂ groups"}, {"frequency_cm-1": 235, "symmetry": "Ag", "relative_intensity": null, "raman_active": true, "kinetic_energy": "S 75%, Se 24%", "motion": "bends SiSe₂S₂ groups"}, {"frequency_cm-1": 240, "symmetry": "Bu (⊥ b)", "relative_intensity": 8, "raman_active": false, "kinetic_energy": "S 64%, Se 34%", "motion": "bends SiSe₂S₂ groups"}, {"frequency_cm-1": 312, "symmetry": "Bu (⊥ b)", "relative_intensity": 17, "raman_active": false, "kinetic_energy": "S 60%, Si 23%, Se 17%", "motion": "stretches Si–Se symmetrically"}, {"frequency_cm-1": 313, "symmetry": "Ag", "relative_intensity": null, "raman_active": true, "kinetic_energy": "S 59%, Si 23%, Se 18%", "motion": "stretches Si–Se symmetrically"}, {"frequency_cm-1": 422, "symmetry": "Ag", "relative_intensity": null, "raman_active": true, "kinetic_energy": "Si 85%", "motion": "stretches Si–Se antisymmetrically"}, {"frequency_cm-1": 427, "symmetry": "Bu (⊥ b)", "relative_intensity": 100, "raman_active": false, "kinetic_energy": "Si 86%", "motion": "stretches Si–Se antisymmetrically"}, {"frequency_cm-1": 506, "symmetry": "Ag", "relative_intensity": null, "raman_active": true, "kinetic_energy": "Si 59%, S 40%", "motion": "stretches Si–S symmetrically"}, {"frequency_cm-1": 512, "symmetry": "Bu (⊥ b)", "relative_intensity": 69, "raman_active": false, "kinetic_energy": "Si 59%, S 40%", "motion": "stretches Si–S symmetrically"}, {"frequency_cm-1": 528, "symmetry": "Au (∥ b)", "relative_intensity": 89, "raman_active": false, "kinetic_energy": "Si 62%, S 37%", "motion": "stretches Si–S antisymmetrically"}, {"frequency_cm-1": 528, "symmetry": "Bg", "relative_intensity": null, "raman_active": true, "kinetic_energy": "Si 62%, S 38%", "motion": "stretches Si–S antisymmetrically"}]}, "structure": {"cell": {"a": 6.851, "b": 6.801, "c": 9.001, "beta": 108.96}, "sites": [["Ba", "2e", 0.208, 0.25, 0.0418], ["Ba", "2e", 0.2745, 0.25, 0.5724], ["Si", "2e", 0.8013, 0.25, 0.2127], ["Se", "2e", 0.5938, 0.25, 0.3654], ["Se", "2e", 0.6426, 0.25, 0.9467], ["S", "4f", 0.0025, 0.502, 0.7304]], "relaxed_in": "r²SCAN+rVV10", "starting_structure": "a calculated one from the Open Quantum Materials Database"}, "ground_state": {"method": "r²SCAN+rVV10", "program": "dft", "energy_above_hull_meV_per_atom": 0, "magnetic_order": "none"}, "notes_on_the_results": {"notes": ["The second strongest line, at 528 cm⁻¹, is 89% as strong as the strongest, so a small error could make them change places.", "The Born charges, as means over directions and each element's atoms, are 2.67 for Ba, 2.43 for Si, −1.95 for Se and −1.93 for S. A line's dipole needn't follow from the mean Born charges, since their principal values run from 2.17 to 3.25 for Ba and from −2.91 to −1.46 for Se."]}, "run_times": {"this_property": ["r²SCAN+rVV10 finite-difference Γ-point phonons with their ground state (14 atoms, 24 k-points): 90 s on 16 vCPUs (AMD EPYC).", "r²SCAN DFPT permittivity and Born charges with their ground state (14 atoms, 24 k-points, further k-points of its own for the field's response): 25 s on 16 vCPUs (AMD EPYC).", "Together these used 31 vCPU-minutes."]}}